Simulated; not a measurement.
{"formula": "AgAuC4S4O12F12", "space_group": "C2/c", "property": "spin–orbit splittings at the band edges", "method": {"name": "r²SCAN with spin–orbit coupling", "program": "dft", "known_error": "In our tests on 11 semiconductors with no atom heavier than tellurium, r²SCAN's split-off energies were typically 5% under the measured ones (in Carrier and Wei, arXiv:cond-mat/0403409), while its gaps are usually too narrow, and its spin splittings have had only one test against measurement (Sakano et al., arXiv:1205.3005)."}, "notes": ["The bands, and so the gap, were made self-consistent with spin–orbit coupling, with no atom moved.", "The crystal has an inversion, which with time reversal keeps every level twofold, so no band's spins are split.", "Coordinates of k are in the reciprocal axes of the conventional cell.", "The remaining notes are on the crystal's structure and ground state.", "r²SCAN+rVV10 puts Cu's and Ag's filled d levels too high, so such a compound's gap is typically 0.8 to 1.5 eV too narrow, and can close."], "caution": "The crystal's structure or ground state is in some doubt; see the notes after the results.", "values": {"r²SCAN_gap_without_the_coupling_eV": 0.74, "r²SCAN_gap_with_the_coupling_eV": 0.72, "valence_top_at": "near k = (0.17, 0.5, 0)", "conduction_bottom_at": "zone-boundary point k = (1, 0, 0)", "valence_spin_splitting_meV": 0, "valence_spin_splitting_coefficient_α_eV_Å": 0, "conduction_spin_splitting_meV": 0, "conduction_spin_splitting_coefficient_α_eV_Å": 0}, "structure": {"cell": {"a": 21.672, "b": 4.787, "c": 17.236, "beta": 101.89}, "sites": [["Ag", "4e", 0, 0.3502, 0.25], ["Au", "4a", 0, 0, 0], ["C", "8f", 0.171, 0.2192, 0.9078], ["C", "8f", 0.1732, 0.1799, 0.6468], ["S", "8f", 0.0846, 0.1593, 0.8811], ["S", "8f", 0.0925, 0.3315, 0.6265], ["O", "8f", 0.0542, 0.4273, 0.878], ["O", "8f", 0.0523, 0.0656, 0.6091], ["O", "8f", 0.0773, 0.0118, 0.4533], ["O", "8f", 0.0859, 0.4924, 0.0582], ["O", "8f", 0.0755, 0.0077, 0.3104], ["O", "8f", 0.0867, 0.4467, 0.7015], ["F", "8f", 0.1858, 0.3774, 0.9719], ["F", "8f", 0.1881, 0.348, 0.8472], ["F", "8f", 0.1878, 0.0884, 0.5801], ["F", "8f", 0.2004, 0.0247, 0.4204], ["F", "8f", 0.1763, -0.0296, 0.6977], ["F", "8f", 0.2135, 0.6213, 0.178]], "relaxed_in": "r²SCAN+rVV10", "starting_structure": "a calculated one from the Materials Cloud three-dimensional crystals database, as copied in the data set Massive Atomic Diversity"}, "ground_state": {"method": "r²SCAN+rVV10", "program": "dft", "energy_above_hull_meV_per_atom": 193, "magnetic_order": "none"}, "notes_on_the_results": {"notes": ["Without the coupling, neither edge is a threefold level that lies clear of the other bands, so no split-off energy is given.", "The remaining notes are on the crystal's structure and ground state.", "The crystal's relaxation moved far from the starting structure."]}, "run_times": {"this_property": ["r²SCAN single point, 2 runs (68 atoms): 13 s (15 k-points) and 24 s (60 k-points) on 16 vCPUs (AMD EPYC).", "r²SCAN single point with band energies, 2 runs (68 atoms, 40 k-points): 50 s (bands at 44 k-points) and 1.7 min (bands at 77 k-points) on 16 vCPUs (AMD EPYC).", "r²SCAN+SOC single point with band energies (68 atoms, 24 k-points, with a search for the band edges over many further k-points): 88 s on 16 vCPUs (AMD EPYC).", "Together these used 74 vCPU-minutes."]}}